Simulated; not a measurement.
{"formula": "Sr6CaSn3N2", "space_group": "Cmmm", "property": "Mössbauer parameters", "of": {"nucleus": "119Sn"}, "method": {"name": "r²SCAN", "program": "dft", "known_error": "In our tests its isomer shifts missed 27 measured ones by 0.12 mm/s on average, and its splittings were typically a quarter off, and too large for tin(II)."}, "notes": ["The parameters are for atoms at rest. Velocities are for the γ ray of 23.87 keV. The splitting has the sign of eQVzz, for the excited level's tabulated quadrupole moment Q of −132 mb (Stone, IAEA, INDC(NDS)-0833, 2021). A site's number counts its element's sites in the structure's order.", "The isomer shift is against CaSnO₃ or SnO₂, from the density at the nucleus by a straight line that is fitted to the measured shifts of 27 sites. How well it ranks similar crystals hasn't been tested.", "Spin–orbit coupling is left out, which can move the gradients at and beside Sn. In our tests it moved some heavy elements' by next to nothing, and Bi's in Bi₂Se₃ by over half.", "Where the asymmetry is near 1, the signs and Vzz's axis say little."], "values": {"sites": {"Sn1": {"isomer_shift_mm_per_s": 1.74, "quadrupole_splitting_mm_per_s": 0.14, "Vzz_1e21_V_per_m2": 1.43, "asymmetry": 0.97}, "Sn2": {"isomer_shift_mm_per_s": 2.1, "quadrupole_splitting_mm_per_s": 2.28, "Vzz_1e21_V_per_m2": -26.5, "asymmetry": 0.47, "Vzz_axis": "along c"}}, "mean_isomer_shift_mm_per_s": 1.98}, "structure": {"cell": {"a": 5.169, "b": 25.008, "c": 5.281}, "sites": [["Sr", "4i", 0, 0.1974, 0], ["Sr", "4i", 0, 0.4054, 0], ["Sr", "4j", 0, 0.0937, 0.5], ["Ca", "2a", 0, 0, 0], ["Sn", "2c", 0.5, 0, 0.5], ["Sn", "4j", 0, 0.2894, 0.5], ["N", "4i", 0, 0.1, 0]], "relaxed_in": "r²SCAN", "starting_structure": "a calculated one from the Open Quantum Materials Database"}, "ground_state": {"method": "r²SCAN", "program": "dft", "energy_above_hull_meV_per_atom": 8, "magnetic_order": "none"}, "notes_on_the_results": {"notes": ["At Sn1, a coarser mesh of k-points changes the quadrupole splitting by 0.01 mm/s.", "At Sn1 the asymmetry is so near 1 that the quadrupole splitting and Vzz have no sign.", "By Löwdin's projections, Sn1's valence shell holds 1.30 s and 3.36 p electrons, of which the p orbital along the axis of Vzz holds 1.12 electrons, and the two across it 1.12 each on average; Sn2's valence shell holds 1.40 s and 2.88 p electrons, of which the p orbital along the axis of Vzz holds 1.20 electrons, and the two across it 0.84 each on average. These counts move charge from anions to cations, so they compare only between sites with like neighbours, and to about 0.03 electron. In our tests such counts followed large changes of a gradient, but not always those of about 10%. In a few test crystals an s electron was worth about +3.6 mm/s of shift, and a p electron −0.4."]}, "run_times": {"this_property": ["r²SCAN single point with electric field gradients, 2 runs (12 atoms): 14 s (320 k-points) and 27 s (560 k-points) on 16 vCPUs (AMD EPYC).", "r²SCAN single point (12 atoms, 320 k-points): 18 s on 16 vCPUs (AMD EPYC).", "Together these used 16 vCPU-minutes."]}}